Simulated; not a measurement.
{"formula": "Ba5Bi2P", "space_group": "C2/c", "property": "surface energy and work function", "of": {"face": "(3 1 -1)", "termination": "Ba, with Ba at 0.44 Å and Ba at 1.08 Å beneath it as cut"}, "method": {"name": "r²SCAN+rVV10 on a slab", "program": "dft"}, "notes": ["The cut isn't flat, but goes round some atoms.", "The cut breaks 8.3 Ba–Ba (4.18 to 4.30 Å), 7.7 Ba–Bi (3.54 to 3.87 Å) and 1.3 Ba–P (3.26 Å) bonds per nm², for the two new faces together.", "The slab is bare and stoichiometric. A learned potential (PET-OMat) chose its cut and starting positions, from which r²SCAN+rVV10 relaxed it, with its middle held.", "The values leave out spin–orbit coupling."], "caution": "Some of these results are doubtful; see the notes after them.", "values": {"surface_energy_J_per_m2": null, "work_function_eV": null}, "structure": {"cell": {"a": 18.837, "b": 8.087, "c": 9.197, "beta": 93.84}, "sites": [["Ba", "4e", 0, 0.0796, 0.25], ["Ba", "8f", 0.0911, 0.3716, 0.9271], ["Ba", "8f", 0.2219, 0.0679, 0.307], ["Bi", "8f", 0.1026, 0.2121, 0.5676], ["P", "4c", 0.25, 0.25, 0]], "relaxed_in": "r²SCAN+rVV10", "starting_structure": "a calculated one from the Alexandria database", "slab": {"atoms": 48, "thickness_A": 13.4, "surface_cell": {"a": 12.25, "b": 13.34, "gamma": 73.6}}}, "ground_state": {"method": "r²SCAN+rVV10", "program": "dft", "energy_above_hull_meV_per_atom": 58, "magnetic_order": "ferromagnetic", "kind_of_order_is_decided_in_this_method": false}, "notes_on_the_results": {"notes": ["More than 3.5 Å below the face, neighbouring atoms move 0.5 Å against each other as the slab relaxes, so it may no longer be a piece of this crystal. So its figures are unreliable, and none is given as a value.", "The remaining notes are on the crystal's structure and ground state.", "The crystal lies 58 meV per atom above another structure of this formula, one built by analogy with a form of Ba₅Bi₂As, in space group Pnma.", "The magnetic order is undecided, since a rougher run with opposed spins, which are slight within the atomic spheres, ended near or below parallel spins and wasn't followed up. DFT often gives a metal weak moments that the real one lacks, so this one's may not be real.", "The ground state's bands, in r²SCAN+rVV10, touch or overlap only slightly, and that functional can close a real gap."], "on_the_method": {"known_error": "None applies, since it gives no value."}}, "run_times": {"this_property": ["The learned potential PET-OMat, first guess at the structure, which DFT may not use (16 atoms): 12 s on 4 vCPUs (AMD EPYC).", "The learned potential PET-OMat, screening and relaxations of candidate slabs, 3 runs (at most 96 atoms): from 66 s (1 face) to 9.5 min (16 faces) on 16 vCPUs (AMD EPYC), summing to 12 min.", "r²SCAN+rVV10 relaxation in a fixed cell, 5 runs (spin-polarised, cell with vacuum): from 2.5 min (32 atoms, 20 k-points, 5 steps) to 20 min (64 atoms, 10 k-points, 11 steps) on 16 vCPUs, summing to 49 min.", "r²SCAN+rVV10 relaxation in a fixed cell (64 atoms, 12 k-points, spin-polarised, cell with vacuum, 8 steps): 23 min on 32 vCPUs (Intel Xeon).", "r²SCAN+rVV10 single point, 9 runs (spin-polarised): from 44 s (16 atoms, 294 k-points) to 12 min (64 atoms, 21 k-points, cell with vacuum) on 16 vCPUs, summing to 39 min.", "r²SCAN+rVV10 single point (64 atoms, 24 k-points, spin-polarised, cell with vacuum): 11 min on 32 vCPUs (Intel Xeon).", "r²SCAN+rVV10 single point with band energies (64 atoms, 24 k-points, bands at 14 k-points, spin-polarised, cell with vacuum): 17 min on 32 vCPUs (Intel Xeon).", "Together these used 54 vCPU-hours.", "These runs were for 5 cuts of its faces together."]}}